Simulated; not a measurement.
{"series": "Loss of vinyl from MMe3(vinyl) as a radical, in the gas", "what_changes": "the central atom, M", "about": "These values are gathered from the members' own records, and the series may have further members that aren't given here. A pair of members is compared in the methods that have both. The methods disagree on it if two put it in opposite orders, each by more than any stated margin, and it's otherwise too close to tell if one is within that margin. Signs are counted likewise. A percentage is null where the mean size is within the margin. Agreement between methods doesn't show that they're right.", "quantities": [{"quantity": "the reaction's enthalpy at 298 K, in kJ/mol", "methods_and_checks": ["Single points, in Gaussian bases, on PBE0-D3(BJ) structures, with shared vibrational and spin–orbit terms. CCSD(T) is in a triple-zeta basis, with MP2's correction to quadruple zeta. A member may never have been made. The check that follows covers only the members that are marked as within it. On 36 measured main-group bond enthalpies (nearly all to H, halogens or alkyls, and none of them to Ga or In), ωB97M-V is off by a mean of 10 kJ/mol (3.1%), and passes the marks that were set beforehand."], "members": [{"member": "SiMe3(vinyl)", "ωB97M-V": 426.5, "PBE0-D3(BJ)": 402.3, "r²SCAN-D4": 386.4, "ωB97M(2)": 426.2, "CCSD(T)": 418.2}, {"member": "GeMe3(vinyl)", "ωB97M-V": 368.3, "PBE0-D3(BJ)": 358.1, "r²SCAN-D4": 341.5, "ωB97M(2)": 377.1, "CCSD(T)": 373.7}, {"member": "SnMe3(vinyl)", "ωB97M-V": 323.7, "PBE0-D3(BJ)": 312.4, "r²SCAN-D4": 293.8, "ωB97M(2)": 330.1, "CCSD(T)": 326.8}], "agreement": {"margin": 4.0, "all methods": {"on_each_member's_sign": {"agree": 3, "disagree": 0}, "on_each_pair's_order": {"agree": 3, "disagree": 0}}, "PBE0-D3(BJ) against ωB97M-V": {"on_each_member's_sign": {"agree": 3, "disagree": 0}, "on_each_pair's_order": {"agree": 3, "disagree": 0}, "mean_difference": -15.2, "mean_absolute_difference_as_percent_of_the_mean_size": 4.1, "mean_absolute_difference_in_changes_between_members_as_percent_of_their_mean_size": 13.6}, "r²SCAN-D4 against ωB97M-V": {"on_each_member's_sign": {"agree": 3, "disagree": 0}, "on_each_pair's_order": {"agree": 3, "disagree": 0}, "mean_difference": -32.3, "mean_absolute_difference_as_percent_of_the_mean_size": 8.7, "mean_absolute_difference_in_changes_between_members_as_percent_of_their_mean_size": 12.9}, "ωB97M(2) against ωB97M-V": {"on_each_member's_sign": {"agree": 3, "disagree": 0}, "on_each_pair's_order": {"agree": 3, "disagree": 0}, "mean_difference": 4.97, "mean_absolute_difference_as_percent_of_the_mean_size": 1.4, "mean_absolute_difference_in_changes_between_members_as_percent_of_their_mean_size": 8.9}, "CCSD(T) against ωB97M-V": {"on_each_member's_sign": {"agree": 3, "disagree": 0}, "on_each_pair's_order": {"agree": 3, "disagree": 0}, "mean_difference": 0.0667, "mean_absolute_difference_as_percent_of_the_mean_size": 1.5, "mean_absolute_difference_in_changes_between_members_as_percent_of_their_mean_size": 13.3}}}, {"quantity": "the length of the bond that breaks, in Å", "methods_and_checks": ["Relaxed in PBE0-D3(BJ), in the DFT code. On 33 measured gas-phase bond lengths, PBE0-D3(BJ) is off by a mean of 0.009 Å (0.5%), and passes the marks that were set beforehand."], "members": [{"member": "SiMe3(vinyl)", "PBE0-D3(BJ)": 1.869}, {"member": "GeMe3(vinyl)", "PBE0-D3(BJ)": 1.942}, {"member": "SnMe3(vinyl)", "PBE0-D3(BJ)": 2.136}]}]}